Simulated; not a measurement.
{"formula": "C8H9NOS", "space_group": "P-1", "property": "Bader charges", "method": {"name": "r²SCAN+rVV10, with Bader's analysis of the density", "program": "our DFT code", "known_error": "In our tests on over 100 crystals, our DFT code's and VASP's mean charges of an element differed by 0.01 e in the median, and by about 0.3 e at most, in perchlorates, where our DFT code's match a calculation with all the electrons."}, "notes": ["Sites are numbered by element in the order of the structure's list, and are given only where an element's atoms differ by 0.05 e or more.", "A Bader charge is not an oxidation state: in a salt it's usually smaller, and in an alloy it also counts how the atoms share the space.", "Our own script averages the atoms' charges, and gives any maximum of the density on a bond between two like atoms of a non-metal or metalloid to those atoms.", "The remaining notes are on the crystal's structure and ground state.", "In a crystal of molecules, the gap in r²SCAN+rVV10 was typically 35 to 45% narrower than by G₀W₀ in our tests."], "values": {"mean_charges_e": {"C": 0.19, "H": 0.11, "O": -1.16, "N": -1.33, "S": -0.03}, "charges_of_unlike_sites_e": {"C1": -0.03, "C2": 0.35, "C3": -0.03, "C4": -0.03, "C5": -0.03, "C6": -0.01, "C7": 0.92, "C8": 0.41, "H1": 0.48, "H2": 0.06, "H3": 0.07, "H4": 0.07, "H5": 0.07, "H6": 0.05, "H7": 0.05, "H8": 0.07, "H9": 0.05}, "mean_basin_volumes_Å3": {"C": 10.1, "H": 6.0, "O": 13.3, "N": 13.6, "S": 29.9}}, "structure": {"cell": {"a": 5.693, "b": 8.12, "c": 9.555, "alpha": 63.28, "beta": 76.71, "gamma": 83.33}, "sites": [["C", "2i", -0.0053, 0.2823, 0.4912], ["C", "2i", 0.0659, 0.2071, 0.228], ["C", "2i", 0.1458, 0.7039, 0.7337], ["C", "2i", 0.1803, 0.6665, 0.6017], ["C", "2i", 0.2047, 0.1923, 0.4524], ["C", "2i", 0.2408, 0.1541, 0.3215], ["C", "2i", 0.2858, 0.207, 0.9742], ["C", "2i", 0.3353, 0.6442, 0.1401], ["H", "2i", 0.0329, 0.9146, 0.903], ["H", "2i", 0.0315, 0.6891, 0.4059], ["H", "2i", 0.2808, 0.664, 0.8074], ["H", "2i", 0.2356, 0.5601, 0.1124], ["H", "2i", 0.2351, 0.77, 0.1321], ["H", "2i", 0.3441, 0.5966, 0.5716], ["H", "2i", 0.341, 0.1509, 0.5252], ["H", "2i", 0.4012, 0.0815, 0.2914], ["H", "2i", 0.3759, 0.5663, 0.2591], ["O", "2i", 0.4453, 0.3104, 0.979], ["N", "2i", 0.0959, 0.1647, 0.0958], ["S", "2i", 0.3116, 0.1423, 0.8275]], "relaxed_in": "r²SCAN+rVV10", "starting_structure": "a measured one from the Crystallography Open Database"}, "ground_state": {"method": "r²SCAN+rVV10", "program": "our DFT code", "energy_above_hull_meV_per_atom": 189, "magnetic_order": "none"}, "notes_on_the_results": {"notes": ["The remaining notes are on the crystal's structure and ground state.", "Its volume ends 7% smaller than in the measured structure from which it began. The calculation leaves out thermal and zero-point expansion."]}, "run_times": {"this_property": ["Our DFT code, r²SCAN+rVV10 single point with Bader charges (40 atoms, 112 k-points): 29 s on 16 vCPUs (AMD EPYC)."]}}